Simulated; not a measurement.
{"material": "amorphous Ge₁₆Ag₁₃Te₄₂Se₂₉", "nominal_atomic_percent": {"Ag": 13.0, "Ge": 16.0, "Se": 29.0, "Te": 42.0}, "how_its_cells_were_made": "The learned potential PET-MAD-S 1.6 cooled 6 melts of about 100 atoms (starting temperature 900 to 1000 K) at 7.1 to 8 K/ps, under 1 GPa and with its pressure corrected to DFT's, to 45% of their starting temperature, and then to 300 K in a few ps. VASP, in r²SCAN+rVV10 without spin, then relaxed each glass's atoms and volume at 0 K. The melts were cooled under a load, which was chosen to bring six trial glasses near their measured densities. So fast a quench leaves more disorder than a real glass has, and the composition may really crystallise or unmix.", "cell": "Number 2 of 6. One cell's values scatter about the glass's.", "atoms_in_the_cell": {"Ag": 14, "Ge": 16, "Se": 30, "Te": 43}, "structure": {"method": "A learned potential's quench, last relaxed in r²SCAN+rVV10 by our DFT code.", "cubic_cell_side_angstrom": 14.569, "positions_angstrom": {"Ag": [[5.35, 4.41, 4.42], [10.86, 2.95, 4.49], [2.71, 8.11, 6.51], [1.97, 11.02, 3.71], [7.94, 10.15, 6.47], [13.12, 3.58, 2.69], [11.48, 4.86, 8.56], [4.96, 12.76, 13.42], [8.54, 8.87, 2.33], [12.58, 7.96, 3.25], [11.58, 7.07, 10.71], [1.56, 5.06, 13.05], [1.72, 3.76, 9.05], [1.7, 12.13, 14.04]], "Ge": [[8.78, 10.89, 0.18], [11.68, 10.07, 5.57], [14.15, 12.42, 7.59], [7.35, 1.5, 6.14], [1.66, 4.23, 5.62], [4.82, 8.0, 11.73], [7.97, 9.83, 10.71], [4.98, 8.36, 3.83], [8.25, 13.64, 12.88], [2.14, 4.71, 2.28], [14.39, 14.38, 11.44], [10.49, 5.31, 1.14], [13.42, 12.91, 1.48], [7.91, 6.62, 13.15], [7.82, 4.44, 10.73], [4.38, 11.77, 2.99]], "Se": [[14.49, 0.41, 0.96], [3.11, 3.2, 3.91], [2.66, 8.4, 3.84], [5.55, 2.59, 7.63], [5.51, 12.6, 5.15], [1.26, 3.33, 0.47], [12.47, 13.32, 3.63], [0.91, 7.22, 11.66], [12.88, 5.91, 6.61], [11.83, 12.12, 6.82], [13.98, 12.19, 12.36], [5.25, 13.37, 1.37], [13.85, 9.31, 5.15], [2.81, 5.61, 7.17], [4.67, 6.01, 10.45], [5.66, 9.36, 9.99], [6.26, 8.18, 13.66], [9.76, 14.54, 11.32], [6.35, 0.53, 12.89], [7.17, 4.42, 13.2], [5.93, 8.36, 6.03], [0.53, 2.67, 6.9], [9.1, 13.38, 0.54], [9.53, 7.31, 0.23], [8.68, 6.86, 10.9], [12.03, 9.02, 8.92], [7.33, 11.43, 12.7], [5.97, 10.0, 2.42], [12.29, 2.53, 10.65], [11.05, 10.46, 13.76]], "Te": [[11.3, 1.63, 2.14], [0.15, 5.52, 3.83], [13.07, 1.51, 12.94], [1.42, 12.96, 5.73], [2.6, 0.36, 8.83], [13.39, 8.51, 12.61], [3.31, 3.91, 11.28], [9.46, 2.99, 0.52], [8.36, 7.24, 4.77], [11.66, 2.41, 7.03], [7.9, 11.75, 8.81], [7.93, 3.18, 4.19], [2.32, 0.66, 11.54], [3.43, 1.96, 0.2], [14.2, 7.72, 7.74], [2.46, 14.15, 1.33], [13.43, 0.02, 8.97], [5.17, 0.49, 4.61], [6.28, 1.44, 10.41], [10.25, 8.42, 7.09], [2.91, 10.59, 7.6], [10.4, 12.77, 9.5], [3.16, 11.62, 11.81], [5.95, 6.26, 2.51], [0.36, 10.8, 1.46], [14.15, 0.34, 4.76], [10.62, 4.44, 11.19], [3.79, 6.06, 0.8], [14.25, 5.72, 9.85], [13.83, 7.65, 0.7], [8.21, 11.88, 4.27], [5.74, 5.13, 7.06], [10.82, 5.87, 3.67], [11.86, 12.92, 13.75], [9.12, 2.26, 8.14], [6.92, 1.08, 2.52], [9.05, 14.01, 5.88], [2.93, 9.22, 13.15], [0.7, 10.67, 9.19], [8.7, 4.9, 6.98], [10.65, 10.52, 3.2], [5.16, 13.86, 9.06], [12.92, 5.08, 0.12]]}}, "density": {"method": "The volume that VASP's r²SCAN+rVV10 gave after the learned potential's quench.", "known_error": "It was about 4% under the measured density in 32 chalcogenide glasses and films.", "g_per_cm3": 5.65}, "thermal_conductivity": {"method": "Calculated by the harmonic theory of Allen and Feldman, in r²SCAN+rVV10 without spin, by our plane-wave PAW DFT code. That relaxed the cell's atoms again at its volume, to 0.003 eV/Å, and found its force constants by perturbation theory, at 420 eV and Γ. They were interpolated to 4×4×4 wavevectors, with the long-ranged forces of the Born charges. A mode's diffusivity sums its couplings to the others by the heat flux, and we gave that sum's delta function a Gaussian's standard deviation of 0.31 meV, which is four spacings of the lower half of the modes. The modes have Bose–Einstein statistics, and the structure is frozen at every temperature. Anharmonicity, the long free paths of sound waves, any electrons' heat and a film's interfaces are left out.", "known_error": "It usually reads low, and it failed its check on changes. For about 35 chalcogenide glasses and films at room temperature, it gave a median of about 0.75 of the measured value, and 0.6 to 1.15 for eight in ten. Most bulk selenides read about 0.7, as did Ge₂Sb₂Te₅, the best-measured film, while one laboratory's films and two Te-rich glasses mostly read high. It followed the changes among bulk Ge–Ga–Se glasses, but among like tellurides it did worse than assuming none. Other temperatures are unchecked, and many such glasses soften or crystallise below 600 K.", "at_300_k_w_per_m_k": 0.135, "along_x_y_and_z_at_300_k_w_per_m_k": [0.149, 0.135, 0.122], "by_temperature_w_per_m_k": {"100 K": 0.127, "150 K": 0.132, "200 K": 0.134, "250 K": 0.135, "300 K": 0.135, "400 K": 0.136, "500 K": 0.136, "600 K": 0.136}}, "dielectric_response": {"method": "Perturbation theory in r²SCAN+rVV10 by our DFT code, on one shifted k-point, with the ions' part from the harmonic modes at Γ. One soft mode can dominate that part in a cell.", "known_error": "These weren't checked against measurements, and defect levels in a quenched cell's gap can inflate them. In 99 chalcogenide cells the electronic constant was a median 6% above that of a method in VASP, and the static one 9%. In this cell, the program warned that the k-points may be too few for this response.", "electronic_dielectric_constant": 14.9, "static_dielectric_constant": 25.7, "mean_born_charges_e": {"Ag": 1.05, "Ge": 2.39, "Se": -1.87, "Te": 0.07}}, "run_times": ["r²SCAN+rVV10 relaxation, perturbation theory with a field and Allen–Feldman sums in our DFT code (103 atoms): 3,697 s on 16 vCPUs (AMD EPYC)."]}